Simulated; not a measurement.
{"series": "Single impacts of H on bare Si(100), with buckled dimers (p(2×2)), after adding 10.2 Cl per nm², along the normal, aimed at point 1 of an evenly scattered sequence", "what_changes": "the impact's energy", "about": "These values are gathered from the members' own records, and the series may have further members that aren't given here. A pair of members is compared in the methods that have both. The methods disagree on it if two put it in opposite orders, each by more than any stated margin, and it's otherwise too close to tell if one is within that margin. Signs are counted likewise. A percentage is null where the mean size is within the margin. Agreement between methods doesn't show that they're right.", "quantities": [{"quantity": "the projectile's greatest depth beneath the host's highest atom, in Å", "methods_and_checks": ["Each value is from one trajectory of a neutral atom into a slab at rest, by Born–Oppenheimer dynamics in VASP in the functional that is named. It hasn't been checked against measurements."], "members": [{"member": "5 eV", "note": "Its own record lists a doubt.", "r²SCAN": 8.64}, {"member": "25 eV", "note": "It goes right through the slab. Its own record lists a doubt.", "PBEsol": 6.04, "RPBE": 6.4}]}, {"quantity": "the greatest kinetic energy of any of the slab's atoms, in eV", "methods_and_checks": ["Each value is from one trajectory of a neutral atom into a slab at rest, by Born–Oppenheimer dynamics in VASP in the functional that is named. It hasn't been checked against measurements."], "members": [{"member": "5 eV", "note": "Its own record lists a doubt.", "r²SCAN": 0.38}, {"member": "25 eV", "note": "Its own record lists a doubt.", "r²SCAN": 3.48, "PBEsol": 1.93, "RPBE": 3.42}]}, {"quantity": "the potential energy at the step with the greatest force on the projectile, in eV", "methods_and_checks": ["Single points in VASP on structures from one r²SCAN trajectory for each member, counted from the slab at rest and the projectile far away. All the methods share those structures, and what an impact leaves is partly chance, so their agreement doesn't make a jump between members a trend. No such energy has been checked against a measurement."], "members": [{"member": "5 eV", "note": "Its own record lists a doubt.", "r²SCAN": 3.28, "r²SCAN+rVV10": 3.25, "PBEsol": 3.1, "RPBE": 3.46}, {"member": "25 eV", "note": "Its own record lists a doubt.", "r²SCAN": 23.62, "r²SCAN+rVV10": 23.6, "PBEsol": 23.49, "RPBE": 23.86}], "agreement": {"margin": 0.2, "all methods": {"on_each_member's_sign": {"agree": 2, "disagree": 0}, "on_each_pair's_order": {"agree": 1, "disagree": 0}}, "r²SCAN+rVV10 against r²SCAN": {"on_each_member's_sign": {"agree": 2, "disagree": 0}, "on_each_pair's_order": {"agree": 1, "disagree": 0}, "mean_difference": -0.025, "mean_absolute_difference_as_percent_of_the_mean_size": 0.2, "mean_absolute_difference_in_changes_between_members_as_percent_of_their_mean_size": 0.0}, "PBEsol against r²SCAN": {"on_each_member's_sign": {"agree": 2, "disagree": 0}, "on_each_pair's_order": {"agree": 1, "disagree": 0}, "mean_difference": -0.155, "mean_absolute_difference_as_percent_of_the_mean_size": 1.2, "mean_absolute_difference_in_changes_between_members_as_percent_of_their_mean_size": 0.2}, "RPBE against r²SCAN": {"on_each_member's_sign": {"agree": 2, "disagree": 0}, "on_each_pair's_order": {"agree": 1, "disagree": 0}, "mean_difference": 0.21, "mean_absolute_difference_as_percent_of_the_mean_size": 1.6, "mean_absolute_difference_in_changes_between_members_as_percent_of_their_mean_size": 0.3}}}]}